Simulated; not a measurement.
{"formula": "Y4Sb2Te", "space_group": "I-42d", "property": "plasma frequency and Fermi velocity", "method": {"name": "r²SCAN+rVV10", "program": "The DFT code and BoltzTraP2 26.3.1", "known_error": "In our tests on 28 metals, its plasma frequencies missed the measured ones by 13% in the median and were mostly too high, most of all in the magnets Fe and FeSn, at 1.7 and 2.6 times the measured."}, "notes": ["BoltzTraP2 interpolated the bands from 138 irreducible k-points. The sums over the Fermi surface are at 300 K, without spin–orbit coupling. The plasma frequency is Drude's, unscreened. All electrons are taken to have one mean free path λ, which isn't calculated. Correlations that make electrons heavier are left out.", "These are the figures of the magnetic order that is given, and can change much with that order."], "caution": "The crystal's structure or ground state is in some doubt; see the notes after the results.", "values": {"plasma_frequency_eV": 1.88, "rms_fermi_velocity_1e5_m_per_s": 2.37, "resistivity_times_mean_free_path_1e-16_ohm_m2": 34.2, "lowest_plasma_frequency_eV": 1.84, "highest_plasma_frequency_eV": 1.96, "resistivity_times_mean_free_path_along_best_axis_1e-16_ohm_m2": 31.7, "resistivity_times_mean_free_path_along_worst_axis_1e-16_ohm_m2": 35.6, "spin_polarisation_of_current_percent": -30}, "structure": {"cell": {"a": 9.143, "c": 9.162}, "sites": [["Y", "16e", 0.0732, 0.1774, 0.3046], ["Sb", "8d", 0.3726, 0.25, 0.125], ["Te", "4a", 0, 0, 0]], "relaxed_in": "r²SCAN+rVV10", "starting_structure": "a calculated one from the Alexandria database"}, "ground_state": {"method": "r²SCAN+rVV10", "program": "dft", "energy_above_hull_meV_per_atom": 69, "magnetic_order": "ferromagnetic"}, "notes_on_the_results": {"notes": ["The plasma frequency is 1.84 eV in the ab plane and 1.96 along c, with a root mean square of 1.88.", "The resistivity times λ is 35.6 × 10⁻¹⁶ Ω m² in the ab plane and 31.7 along c, with a harmonic mean of 34.2.", "The mean plasma frequency is 1.12 eV for the majority spin and 1.51 eV for the minority spin, which add in squares. In these sums the two spins have 0.25 and 0.41 states per eV and atom, with root-mean-square velocities of 2.27 and 2.42 × 10⁵ m/s. With one relaxation time, the current's spin polarisation is 30%, in favour of the minority spin.", "The remaining notes are on the crystal's structure and ground state.", "DFT often gives a metal weak moments that the real one lacks, so this one's may not be real."]}, "run_times": {"this_property": ["r²SCAN+rVV10 single point with band energies, 5 runs (14 atoms, 256 k-points, spin-polarised): from 41 s (bands at 27 k-points) to 2.7 min (bands at 320 k-points) on 16 vCPUs, summing to 7.0 min.", "BoltzTraP2, band interpolation and Boltzmann transport, 3 runs (14 atoms, 14 bands): from 5 s (27 irreducible k-points) to 6 s (138 irreducible k-points) on 4 vCPUs (AMD EPYC), summing to 17 s.", "Together these used 1.9 vCPU-hours."]}}